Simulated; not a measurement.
{"formula": "HgNi2F6", "space_group": "P-31m", "property": "altermagnetism and spin splitting", "method": {"name": "r²SCAN+U (U = 2.4 eV on Ni)", "program": "dft", "known_error": "Its classing of a given order agreed with a second analysis for all 137 antiferromagnets in our tests, so it is as sure as the calculated order and structure."}, "notes": ["The values leave out spin–orbit coupling.", "The remaining notes are on the crystal's structure and ground state.", "In our tests on five chlorides and bromides, the gap in r²SCAN with a U was up to 1.5 eV too narrow. We have tested no fluoride, whose gap may be several eV too narrow.", "r²SCAN+U can choose the wrong magnetic order, or give one to a crystal that really has none."], "structure": {"cell": {"a": 5.237, "c": 4.895}, "sites": [["Hg", "1a", 0, 0, 0], ["Ni", "2d", "1/3", "2/3", 0.5], ["F", "6k", 0.3583, 0, 0.2782]], "relaxed_in": "r²SCAN+U (U = 2.4 eV on Ni)", "starting_structure": "a calculated one from the Alexandria database"}, "values": {"is_altermagnet": false, "largest_spin_moment_within_a_sphere_μB": 1.75}, "ground_state": {"method": "r²SCAN+U", "program": "dft", "energy_above_hull_meV_per_atom": 22, "magnetic_order": "antiferromagnetic"}, "notes_on_the_results": {"notes": ["In the calculated order, spins are opposed in all of the Ni–Ni pairs at 3.02 Å. The real crystal's pattern can be another.", "It isn't an altermagnet, since an inversion takes one spin's atoms to the other's, which makes the two spins' bands the same at every k-point. None of the orders that were searched is one."]}}